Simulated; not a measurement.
{"formula": "MgGa2Se2S2", "space_group": "R-3m", "property": "doping limits", "method": {"name": "r²SCAN+rVV10 supercells of the charged native defects, at one k-point, corrected for their size, and set against HSE06's band edges", "program": "VASP 6.6.1, with our DFT code for the band edges and the permittivity, and pydefect 0.10.1 for the correction", "known_error": "Where two crystals' limits differed by 0.75 eV or more, the one with the lower value had reached the higher measured carrier density in 26 of 26 p-type pairs, mostly against three oxides, and 36 of 47 n-type ones, and in wide gaps the limits can be too hopeful by 0.7 eV or more."}, "notes": ["The limits are from vacancies of Mg, Ga, Se and S; interstitial Mg, Ga, Se and S; the antisites S on Mg, S on Ga, Se on Mg, Se on Ga, Mg on S, Mg on Se, Ga on S, Ga on Se, Ga on Mg and Mg on Ga. Net charges are in brackets, with any spin. With its electrons paired, each is taken at its usual charges, or, if it has none, at growing charges of both signs, up to one that is too great for it, and beyond 4 only as far as its ions' full charges lead. Unpaired electrons are tried where one of those states has a level for them. A listed state needn't be the defect's stable one anywhere in the gap, and at a high charge may include carriers that the host traps beside it. The supercell has 49 atoms, and its images lie 10.1 Å apart. There, at one mean-value k-point, away from Γ, VASP relaxed 105 defect structures with PBEsol, and then, with r²SCAN+rVV10, each defect's best at each charge that it held. A relaxation stops, often at its first step in the second functional, once it is predicted to gain under 4 meV more in the first or 8 meV in the second, and that gain is counted. One that runs out of steps may have up to 50 meV left. The size correction (after Kumagai and Oba) uses a static permittivity of 6.6 to 10.4 by axis.", "A limit is the Fermi level at which the first of these native defects costs nothing, and says nothing of whether a dopant dissolves or is shallow.", "The remaining notes are on the crystal's structure and ground state.", "The gap in r²SCAN+rVV10 is typically 20 to 30% too narrow, by our tests."], "structure": {"cell": {"a": 3.806, "c": 37.604}, "sites": [["Mg", "3a", 0, 0, 0], ["Ga", "6c", 0, 0, 0.2401], ["Se", "6c", 0, 0, 0.1227], ["S", "6c", 0, 0, 0.2982]], "relaxed_in": "r²SCAN+rVV10", "starting_structure": "a calculated one, made by putting other elements into a structure from the Materials Project or the Crystallography Open Database and relaxing it with the learned potential PET-OMat"}, "values": {"host_band_gap_eV": 2.38, "p_type_limit_above_valence_band_eV": 0.65, "n_type_limit_below_conduction_band_eV": -0.16, "growth_for_these_limits": "the best for each doping"}, "ground_state": {"method": "r²SCAN+rVV10", "program": "our DFT code", "energy_above_hull_meV_per_atom": 0, "magnetic_order": "none"}, "notes_on_the_results": {"notes": ["Aligned by the mean electrostatic potential, HSE06's valence-band top lies 0.36 eV below r²SCAN+rVV10's, and its conduction-band bottom 0.21 eV above r²SCAN+rVV10's, whose gap is 1.81 eV with the supercell's settings. The chemical potentials are bounded by the crystal's competing phases, calculated in our DFT code with r²SCAN+rVV10 at 0 K. Any lower form of its own formula is ignored.", "p-type limit: 0.65 eV, counted from the valence-band top into the gap. With the Fermi level there, Ga on Mg (+) costs nothing. This is in the growth that favours p-type doping most, with chemical potentials, counted from the elements at 0 K, of −3.01 eV for Mg, −1.75 eV for Ga, 0.00 eV for Se and −0.39 eV for S, in equilibrium with elemental Se, solid MgS from the Materials Project and solid MgSe₂ from the Materials Project.", "In that growth, with the Fermi level at the valence-band top, the formation energies, in the order in which the donors would pin it, are −0.65 eV for Ga on Mg (+), −0.40 eV for interstitial Ga (3+), −0.04 eV for Se on Mg (2+), −0.02 eV for interstitial Mg (2+), 0.11 eV for the S vacancy (2+), 0.66 eV for Ga on S (3+), 0.97 eV for Mg on S (4+), 1.48 eV for Ga on Se (3+), 1.31 eV for S on Mg (2+), 3.10 eV for Mg on Se (4+), 1.59 eV for Mg on S (2+), 1.76 eV for Ga on S (2+, spin 1/2), 1.79 eV for the Se vacancy (2+), 0.92 eV for Se on Ga (+), 3.52 eV for Mg on Se (3+, spin 1/2), 1.26 eV for Se on Mg (+, spin 1/2), 3.05 eV for Ga on Se (2+, spin 1/2), 1.54 eV for S on Ga (+), 1.62 eV for interstitial Ga (+), 1.81 eV for the S vacancy (+, spin 1/2), 4.05 eV for Mg on Se (2+), 2.27 eV for S on Mg (+, spin 1/2), 2.81 eV for the Se vacancy (+, spin 1/2), 3.07 eV for Ga on S (+), 3.77 eV for Ga on Se (+) and 5.04 eV for Mg on Se (+, spin 1/2). Ga on Mg (+) has 6 S at 2.48 Å, where Mg had 6 S at 2.56 Å.", "n-type limit: −0.16 eV, counted from the conduction-band bottom into the gap, and so inside the band. Only with the Fermi level there would Mg on Ga (−) cost nothing. By HSE06's edges that is too near the edge to tell whether n-type doping is hindered. This is in the growth that favours n-type doping most, with chemical potentials, counted from the elements at 0 K, of −2.64 eV for Mg, −0.59 eV for Ga, −0.77 eV for Se and −0.97 eV for S, in equilibrium with solid Ga₂Se₃ from the Materials Project, solid Ga₂S₃ from the Materials Project and solid GaSe from the Materials Project.", "In that growth, with the Fermi level at the conduction-band bottom, the formation energies, in the order in which the acceptors would pin it, are 0.16 eV for Mg on Ga (−), 0.95 eV for the Ga vacancy (3−), 0.90 eV for the Mg vacancy (2−), 1.50 eV for the Ga vacancy (2−, spin 1/2), 1.50 eV for the Se vacancy (2−), 2.68 eV for Ga on Se (3−), 4.78 eV for S on Mg (4−), 2.54 eV for Ga on Se (2−, spin 1/2), 5.21 eV for Se on Mg (4−), 2.85 eV for interstitial S (2−), 1.68 eV for Ga on Mg (−), 3.42 eV for S on Mg (2−), 3.58 eV for interstitial Se (2−), 1.95 eV for the Se vacancy (−, spin 1/2), 2.00 eV for Ga on Se (−), 4.29 eV for Se on Mg (2−), 2.48 eV for the Mg vacancy (−, spin 1/2), 5.06 eV for Mg on Se (2−), 5.61 eV for Mg on S (2−), 3.11 eV for interstitial S (−, spin 1/2), 3.65 eV for interstitial Se (−, spin 1/2), 3.66 eV for Ga on S (−), 4.02 eV for S on Mg (−, spin 1/2), 4.89 eV for Mg on Se (−, spin 1/2) and 5.54 eV for Mg on S (−, spin 1/2). Where a defect costs more at a greater charge, by these energies it never takes that charge with the Fermi level in the gap. For a lower form of S on Mg (2−) and Mg on S (4−) there is only a rough estimate from PBEsol, by which each would pin the Fermi level later. Mg on Ga (−) has 1 S at 2.30 Å and 3 Se at 2.58 Å, where Ga had 1 S at 2.18 Å and 3 Se at 2.46 Å.", "S on Mg (4+), S on Mg (3+), S on Ga (3+), S on Ga (2+), Se on Mg (4+), Se on Mg (3+), Se on Ga (3+), Se on Ga (2+), Ga on S (5+), Ga on S (4+), Ga on Se (5+) and Ga on Se (4+) are left out, since each doesn't hold that charge here, and takes electrons from the valence band or from distant atoms. The S vacancy (2−), the S vacancy (−), S on Mg (3−), Se on Mg (−), Se on Mg (3−), Mg on Se (4−), Mg on Se (3−), Ga on S (3−) and Ga on S (2−) are left out, since each doesn't hold that charge here, and gives electrons to the conduction band or to distant atoms. Whether a defect holds a charge was tested only in PBEsol or r²SCAN, so a state that is left out might be held with the Fermi level between r²SCAN's band edge and HSE06's. The n-type limit lies beyond r²SCAN's own band edge, so such a state could pin the Fermi level sooner. A hole or an electron in a wide orbital that is made of a band's own states is taken to move with that band's edge from r²SCAN to HSE06. The formation energies above include that change, which is 0.36 eV for the Mg vacancy (−, spin 1/2), 0.42 eV for Se on Mg (4−), 0.21 eV for Mg on S (−, spin 1/2) and 0.42 eV for Ga on Mg (−)."]}, "run_times": {"this_property": ["Our DFT code, r²SCAN single point, 2 runs (7 atoms): 6 s (100 k-points) and 8 s (256 k-points) on 4 vCPUs (AMD EPYC).", "Our DFT code, r²SCAN single point with band energies, 2 runs (7 atoms, 100 k-points): 6 s (bands at 3 k-points) and 10 s (bands at 59 k-points) on 4 vCPUs (AMD EPYC).", "Our DFT code, HSE06 single point with band energies (7 atoms, 100 k-points, bands at 2 k-points): 6.7 min on 16 vCPUs (AMD EPYC).", "Our DFT code, r²SCAN single point with band energies (7 atoms, 128 k-points, bands at 4 k-points): 10 s on 4 vCPUs (Intel Xeon).", "Our DFT code, r²SCAN DFPT Γ-point phonons, permittivity and Born charges with their ground state (7 atoms, 98 k-points, further k-points of its own for the field's response): 14 s on 16 vCPUs (AMD EPYC).", "pydefect, finite-size charge corrections, 156 runs: 2 to 3 s each on 4 vCPUs, summing to 5.5 min.", "Its runs, timed or not, include those on the perfect crystal, and any on an element, but not those behind its hull of competing phases."]}}